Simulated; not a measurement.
{"material": "amorphous Sn₅₇Si₂₉W₁₄ oxide", "nominal_atomic_percent": {"O": 68.15, "Si": 9.24, "Sn": 18.15, "W": 4.46}, "how_its_cells_were_made": "The learned potential PET-MAD-S 1.6 cooled 6 melts of about 100 atoms (starting temperature 3700 to 4400 K) at 82 to 96 K/ps, with its pressure corrected to DFT's, to 45% of their starting temperature, and then to 300 K in a few ps. VASP, in r²SCAN+rVV10 without spin, then relaxed each glass's atoms and volume at 0 K. Springs kept the hot anions from pairing. So fast a quench leaves more disorder than a real glass has, and the composition may really crystallise or unmix.", "cell": "Number 2 of 6. One cell's values scatter about the glass's.", "atoms_in_the_cell": {"O": 66, "Si": 9, "Sn": 18, "W": 4}, "structure": {"method": "A learned potential's quench, last relaxed in r²SCAN+rVV10 by our DFT code.", "cubic_cell_side_angstrom": 11.311, "positions_angstrom": {"O": [[3.16, 8.26, 4.6], [10.53, 7.85, 3.71], [3.56, 5.22, 10.37], [0.89, 9.77, 5.86], [2.39, 0.38, 4.94], [1.21, 10.07, 0.19], [8.76, 5.72, 2.22], [2.7, 5.57, 3.58], [11.13, 7.24, 9.22], [6.53, 0.89, 5.21], [7.52, 4.61, 4.89], [1.26, 6.68, 0.01], [10.06, 5.16, 5.06], [1.62, 7.98, 2.25], [4.94, 9.7, 0.86], [9.21, 0.24, 3.77], [0.89, 5.09, 7.08], [7.78, 4.95, 10.19], [7.41, 9.88, 4.48], [3.17, 0.29, 1.46], [10.65, 3.66, 0.7], [1.1, 1.89, 11.15], [6.15, 2.02, 10.25], [7.1, 4.13, 7.61], [5.19, 3.51, 5.37], [8.87, 5.83, 7.53], [4.7, 10.78, 3.42], [5.89, 8.03, 3.0], [4.81, 0.72, 8.3], [3.56, 1.98, 10.42], [4.5, 3.36, 8.52], [5.23, 4.25, 0.83], [3.68, 5.71, 6.36], [0.61, 4.67, 9.75], [7.98, 8.67, 0.66], [0.32, 1.07, 6.46], [10.64, 8.56, 1.02], [9.99, 3.35, 7.67], [2.25, 7.79, 7.81], [1.91, 3.99, 0.99], [1.43, 3.28, 5.25], [5.36, 7.45, 5.42], [7.43, 8.37, 6.69], [1.02, 6.98, 5.34], [9.97, 6.18, 11.05], [0.55, 2.15, 2.51], [8.88, 2.2, 5.55], [9.59, 9.77, 9.47], [0.08, 5.49, 2.75], [8.22, 7.12, 4.33], [5.73, 0.88, 1.69], [3.67, 2.45, 3.35], [6.35, 2.9, 3.13], [8.86, 10.84, 6.67], [3.8, 6.43, 1.48], [1.93, 2.65, 8.44], [10.22, 8.08, 6.69], [8.06, 7.6, 9.27], [5.8, 6.2, 8.13], [4.54, 9.52, 7.46], [5.73, 6.7, 11.17], [5.53, 5.38, 3.44], [2.43, 11.15, 7.48], [3.36, 10.47, 9.77], [0.69, 10.14, 2.86], [8.1, 2.95, 0.97]], "Si": [[0.71, 9.26, 1.48], [1.45, 11.25, 6.21], [3.79, 10.74, 8.24], [0.17, 6.09, 10.33], [4.6, 10.96, 1.81], [6.17, 4.14, 4.19], [4.59, 5.59, 0.25], [0.66, 2.88, 1.08], [4.84, 1.98, 9.33]], "Sn": [[8.73, 4.07, 6.35], [3.74, 7.93, 6.59], [0.46, 7.11, 7.33], [9.49, 8.3, 10.79], [4.31, 6.88, 3.55], [5.18, 4.49, 7.1], [1.96, 5.21, 5.39], [9.0, 9.15, 7.72], [2.34, 0.28, 11.01], [1.79, 5.97, 1.74], [6.18, 8.22, 1.03], [1.9, 1.88, 3.84], [1.1, 8.71, 4.2], [6.23, 2.6, 0.84], [0.49, 2.95, 7.2], [8.98, 4.6, 0.55], [2.33, 3.66, 10.09], [5.22, 1.36, 3.84]], "W": [[8.35, 0.52, 5.21], [9.93, 6.18, 3.58], [7.53, 5.93, 8.71], [7.02, 8.25, 4.93]]}}, "density": {"method": "The volume that VASP's r²SCAN+rVV10 gave after the learned potential's quench.", "known_error": "It was 4% from the measured density (root mean square) in 45 oxide glasses and dense films.", "g_per_cm3": 4.8}, "thermal_conductivity": {"method": "Calculated by the harmonic theory of Allen and Feldman, in r²SCAN+rVV10 without spin, by our plane-wave PAW DFT code. That relaxed the cell's atoms again at its volume, to 0.003 eV/Å, and found its force constants by perturbation theory, at 500 eV and Γ. They were interpolated to 4×4×4 wavevectors, with the long-ranged forces of the Born charges. A mode's diffusivity sums its couplings to the others by the heat flux, and we gave that sum's delta function a Gaussian's standard deviation of 1.2 meV, which is four spacings of the lower half of the modes. The modes have Bose–Einstein statistics, and the structure is frozen at every temperature. Anharmonicity, the long free paths of sound waves, any electrons' heat and a film's interfaces are left out.", "known_error": "It usually reads low, and it failed its check on films. For about 55 bulk oxide glasses at room temperature, it gave a median 0.8 of the measured value, and 0.65 to 1.1 for eight in ten. About a quarter of those were measured as diffusivities, which we multiplied by our own heat capacities. For 19 oxide and nitride films the median was 0.8 too, but that range was 0.5 to 1.6, and it predicted the changes between one laboratory's films no better than assuming none. In–Zn and In–Ga–Zn oxides read 0.45 to 0.75, and no oxide of Hf or Zr could be checked. Other temperatures are nearly unchecked, and the cold values can be much lower still, as Si₃N₄'s was at 100 K.", "at_300_k_w_per_m_k": 0.506, "along_x_y_and_z_at_300_k_w_per_m_k": [0.484, 0.539, 0.496], "by_temperature_w_per_m_k": {"100 K": 0.32, "150 K": 0.399, "200 K": 0.448, "250 K": 0.482, "300 K": 0.506, "400 K": 0.539, "500 K": 0.558, "600 K": 0.57}}, "dielectric_response": {"method": "Perturbation theory in r²SCAN+rVV10 by our DFT code, on a shifted 2×2×2 mesh, with the ions' part from the harmonic modes at Γ. One soft mode can dominate that part in a cell.", "known_error": "These weren't themselves checked against measurements. In 356 oxide cells both constants were a median 2% above those of a method in VASP, whose static constant erred by about 25% against measured oxides. That one was 1.6 to 1.8 times too high for five of nine films with much La or Zr, and only 0.4 to 0.6 of the four highest measured constants, those of Nb₂O₅, SrTa₂O₆, LaLuO₃ and a bismuth borate.", "electronic_dielectric_constant": 3.19, "static_dielectric_constant": 8.99, "mean_born_charges_e": {"O": -1.82, "Si": 3.25, "Sn": 3.92, "W": 5.02}}, "run_times": ["r²SCAN+rVV10 relaxation, perturbation theory with a field and Allen–Feldman sums in our DFT code (97 atoms): 725 s on 16 vCPUs (AMD EPYC)."]}